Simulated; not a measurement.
{"film": "amorphous InGaZnO₄ (cooled at 3 K/ps)", "defect": "an oxygen vacancy", "method": "Plane-wave PAW DFT in VASP 6.6.1, with the potentials In_d, Ga_d_GW, Zn, O and H, at 450 eV, in a periodic amorphous cell of about 72 metal atoms, made self-consistent at the one k-point (¼, ¼, ¼). Each run begins with a rough one in PBEsol, which in a charged cell gives a BRMIX warning, as it starts from neutral atoms. Every run is a single point at a structure that r²SCAN relaxed in our DFT code, in a cell that a learned potential had quenched. A defect's structure is a minimum from a search about one site. It needn't be the lowest there, nor its charge the stable one. The cell has one defect for about 100 O, and a uniform background cancels any charge. Its O are matched to the perfect film's by the least movement, which also names any vacant site, and a distance from the defect is from the nearest of that site and its H. r²SCAN and LAK are meta-GGAs, and HSE06 is a screened hybrid. A quadrupole coupling, as NMR sees it, is C_Q = eQV_zz/h, where V_zz is the largest principal value in size of the electric field gradient at the nucleus, with the atoms at rest and no spin. η is that tensor's asymmetry, from 0 to 1, and near 1 the sign of C_Q means little. Q is 2.85783 for ²H, −25.58 for ¹⁷O, 772 for ¹¹⁵In, 107 for ⁷¹Ga and 122 for ⁶⁷Zn, in mb (Pyykkö, Mol. Phys. 116, 1328, 2018), the last good to 8%. The cores are frozen, so their polarisation is left out. The atoms described are any H, any hydroxyl's O, the nearest metal to any H on metal and, where electrons are trapped, the nearby metal or pair of metals whose spheres gain most s electrons in r²SCAN. Beside an H, those must also match the metals that hold the electrons in our DFT code. If that leaves no O or no metal, the most changed one is added, which is that within 4 Å whose 1s level the defect moves most, up or down. In, Ga and Zn count as bonded to O within 2.65, 2.35 and 2.5 Å, and to H within 2.45, 2.2 and 2.25, and H to O within 1.3.", "film's_making": "The film is modelled by 8 cubic, periodic and stoichiometric cells of 168 atoms, with no surface and no hydrogen of their own. A learned potential cooled each from a melt, at 3 K/ps from 1,900 to 700 K, at no pressure. r²SCAN relaxed the cells to zero pressure, though a cube keeps a shear stress of about 1 GPa, and aged them: it put a vacancy (neutral, and +2) or a proton at each O, or a hydride beside each metal atom, relaxed, undid that and relaxed again, and kept any form that was over 0.04 eV lower with no O–O or metal–metal bond. A wider search can still find lower ones. A sputtered or ALD film isn't made so, and its structure may differ.", "known_errors": "Against PySCF's r²SCAN with all electrons in 11 small molecules, the gradients at In, Ga and Zn were on average 10 to 12% too small with the usual potentials, and 2 to 4% with semicore ones, which free the next s and p shells. With either they were about 4% too small at O, and 3% too large at H. In four cells of amorphous InGaZnO₄, semicore potentials raised In's by 10%, Ga's by 9% and Zn's by 4%. No value here is corrected for that. In five defects' cells with the usual potentials, a cutoff of 600 eV or four k-points moved an element's in r²SCAN by under 1% on average. No larger cell was tried, and no second code has repeated a film.", "lab_check": "Against seven measured couplings of Zn, Ga and O in crystalline oxides and hydroxides, r²SCAN's median miss was 20%, which misses our bar of 15%, LAK's 20% and HSE06's 18%. r²SCAN's were 20 to 26% too small at three Ga, 43% at the one Zn, and up to 17% too large at three O. With semicore potentials, which we tried afterwards, its median miss was 18%. We found none at In or H, or in a film.", "series": "Quadrupole couplings: oxygen vacancies in amorphous InGaZnO₄ (cooled at 3 K/ps)", "cell": {"name": "cell 1, site 100, from a later search", "atoms_with_no_defect": "In24 Ga24 Zn24 O96", "side_Å": 12.86, "film's_density_g/cm³": 5.88}, "charge": "+2", "metals_about_the_vacant_site_in_the_perfect_film": "Ga3", "atoms_within_4_Å_of_the_defect_or_described_below,_by_their_numbers_in_this_cell,_xyz_in_Å": "the vacant site: 0.00 0.00 0.00; O 129: 1.16 -0.27 0.84; Ga 45: 1.07 -0.40 -1.16; O 91: 0.00 1.21 -1.15; Ga 24: -1.24 1.70 0.32; Ga 47: 1.41 1.10 2.05; Ga 46: 1.38 -2.11 1.08; O 137: -0.14 -1.06 -2.53; O 131: -2.62 0.75 -0.85; O 126: 0.25 2.45 1.57; O 120: 1.91 -2.11 -0.75; O 138: -0.19 -3.00 0.89; O 81: -2.06 1.37 1.94; In 12: -1.56 0.67 -2.72; O 136: 2.41 0.40 -2.23; Zn 68: -1.78 -2.51 1.87; In 10: 1.49 2.42 -2.33; O 115: -1.30 3.49 -0.42; O 124: 0.64 0.59 3.70; Zn 56: -3.64 -0.95 -0.72; O 85: -3.33 -1.59 1.07; O 114: 2.06 3.31 -0.55; In 6: -1.00 -2.95 -2.43", "about_this_form": ["The film doesn't go back once this defect is undone, so its changes include a lasting rearrangement."], "nuclei": [{"nucleus": "¹⁷O of atom 91", "is": "the most changed O within 4 Å", "neighbours_(and_how_many_O_each_metal_has)": "Ga at 1.93 Å (5 O), Ga at 1.99 Å (5 O), In at 2.26 Å (6 O), In at 2.27 Å (6 O)", "from_the_defect_Å": 1.67, "in_the_perfect_film": "Ga at 1.94 Å (5 O), In at 2.16 Å (5 O), In at 2.16 Å (6 O), Ga at 2.31 Å (5 O)", "moved_from_there_Å": 1.06, "in_the_perfect_film_in_r²SCAN": {"C_Q_MHz": 4.21, "η": 0.07}, "C_Q_MHz": {"r²SCAN": 3.08, "LAK": 3.01, "HSE06": 3.12}, "η": {"r²SCAN": 0.54, "LAK": 0.53, "HSE06": 0.57}}, {"nucleus": "¹¹⁵In of atom 6", "is": "the most changed metal within 4 Å", "neighbours": "O at 2.04, 2.08, 2.10 and 2.12 Å; nearest metal Zn at 3.16 Å", "from_the_defect_Å": 3.95, "in_the_perfect_film": "O at 2.06, 2.07, 2.11 and 2.13 Å; nearest metal Ga at 3.15 Å", "moved_from_there_Å": 0.25, "in_the_perfect_film_in_r²SCAN": {"C_Q_MHz": -191, "η": 0.97}, "C_Q_MHz": {"r²SCAN": -215, "LAK": -212, "HSE06": -230}, "η": {"r²SCAN": 0.4, "LAK": 0.4, "HSE06": 0.38}}], "other_atoms_within_4_Å": {"columns": "the atom (and its neighbours), its distance from the defect in Å, C_Q in MHz in the perfect film in r²SCAN, the same here in r²SCAN, LAK and HSE06, and η here in r²SCAN", "rows": ["O 129 (Ga3, was Ga2Zn) 1.46 4.75 5.39 4.98 5.61 0.43", "Ga 45 (5 O) 1.63 -11.3 -10.6 -10.7 -11.0 0.61", "Ga 24 (5 O) 2.13 -13.1 -23.5 -23.7 -24.4 0.63", "Ga 47 (4 O) 2.72 22.6 -10.4 -10.3 -10.7 0.65", "Ga 46 (4 O) 2.74 -26.0 20.9 21.1 21.8 0.67", "O 137 (In3Ga) 2.75 -3.01 2.91 2.77 2.99 0.21", "O 131 (InGaZn2) 2.86 -2.29 -2.58 -2.46 -2.61 0.42", "O 126 (InGa2Zn) 2.92 -2.69 -2.44 -2.30 -2.54 0.81", "O 120 (Ga3) 2.94 4.79 5.11 4.79 5.30 0.85", "O 138 (InGaZn) 3.14 4.69 5.45 5.12 5.67 0.24", "O 81 (In2Ga) 3.15 -5.05 -5.34 -5.00 -5.58 0.56", "In 12 (6 O) 3.21 -191 -139 -137 -147 0.41", "O 136 (InGa2, was In2Ga2) 3.31 3.48 3.42 3.15 3.64 0.39", "Zn 68 (4 O) 3.60 -14.1 -13.2 -13.4 -13.7 0.56", "In 10 (6 O, was 5 O) 3.68 -318 -193 -190 -204 0.21", "O 115 (InGa2Zn) 3.74 -2.88 -2.98 -2.93 -3.04 0.57", "O 124 (InGaZn2) 3.80 -2.90 -3.09 -2.97 -3.15 0.88", "Zn 56 (4 O) 3.83 13.5 15.2 15.5 15.5 0.65", "O 85 (GaZn2) 3.84 3.32 3.11 2.85 3.24 0.25", "O 114 (In2Zn) 3.94 6.14 6.20 5.79 6.45 0.30"]}, "run_times": ["r²SCAN ground state, with core levels and field gradients, in VASP, 2 runs (167 to 168 atoms): 471 to 599 s each on 16 vCPUs (AMD EPYC, Intel Xeon).", "LAK ground state, with core levels and field gradients, in VASP (167 atoms): 1,133 s on 16 vCPUs (AMD EPYC).", "HSE06 ground state, with core levels and field gradients, in VASP (167 atoms): 3,223 s on 16 vCPUs (AMD EPYC)."]}